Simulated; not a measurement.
{"formula": "Cu2NiO2", "space_group": "C2/c", "property": "surface energy and band edges", "of": {"face": "(1 3 -1)", "termination": "half a plane of Cu, with 2 O at 0.53 Å beneath it as cut"}, "method": {"name": "r²SCAN+U (U = 2.4 eV on Ni) on a slab", "program": "dft"}, "notes": ["The cut leaves half of one plane on each side, and a face that ends in a whole plane can have very different values.", "In the slab, the orbitals that have a U started from the crystal's own filling. The free atoms were slightly shaken. The outer ions' other fillings weren't searched, and one may lie lower.", "The slab is bare and stoichiometric. A learned potential (PET-OMat) chose its cut and starting positions, from which r²SCAN+U relaxed it.", "The remaining notes are on the crystal's structure and ground state.", "r²SCAN binds monovalent Cu in oxides too weakly against divalent Cu and the metal, by about 0.1 eV for each Cu atom in our test against measurement. So it makes Cu₂O unstable against CuO and Cu, though the real one is stable.", "In our tests on oxides of divalent Mn or Ni, the gap in r²SCAN with a U was mostly too narrow, by up to 1.8 eV.", "r²SCAN+U can choose the wrong magnetic order, or give one to a crystal that really has none."], "caution": "Some of these results are doubtful; see the notes after them.", "structure": {"cell": {"a": 7.526, "b": 8.29, "c": 5.3, "beta": 130.69}, "sites": [["Cu", "4a", 0, 0, 0], ["Cu", "4c", 0.25, 0.25, 0], ["Ni", "4e", 0, 0.4294, 0.25], ["O", "8f", 0.1989, 0.4183, 0.7332]], "relaxed_in": "r²SCAN+U (U = 2.4 eV on Ni)", "starting_structure": "a calculated one from the Alexandria database", "slab": {"atoms": 100, "thickness_A": 12.2, "surface_cell": {"a": 5.72, "b": 17.93, "gamma": 93.5}}}, "values": {"surface_energy_J_per_m2": null, "ionisation_energy_eV": null, "electron_affinity_eV": null}, "ground_state": {"method": "r²SCAN+U", "program": "dft", "energy_above_hull_meV_per_atom": 168, "magnetic_order": "antiferromagnetic"}, "notes_on_the_results": {"notes": ["The slab, or the cell that it's set against, may not have kept the crystal's state of spins and orbitals, since the slab has under a quarter of that cell's gap. So its figures are unreliable, and none is given as a value.", "The cut breaks 5.9 Cu–O (1.84 to 1.85 Å) and 3.9 Ni–O (2.00 Å) bonds per nm², besides 13.7 Cu–Cu (2.65 to 2.89 Å) contacts, for the two new faces together.", "The remaining notes are on the crystal's structure and ground state.", "Another structure of this formula, one built by analogy with a form of Ag₂NiO₂, in space group R-3m, lies 8 meV per atom below the crystal."], "on_the_method": {"known_error": "None applies, since it gives no value."}}, "run_times": {"this_property": ["The learned potential PET-OMat, first guess at the structure, which DFT may not use (20 atoms): 12 s on 4 vCPUs (AMD EPYC).", "The learned potential PET-OMat, screening and relaxations of candidate slabs, 4 runs: from 1.9 min (at most 96 atoms, 1 face) to 4.3 min (at most 96 atoms, 9 faces) on 16 vCPUs, summing to 11 min.", "r²SCAN+U single point, 18 runs (spin-polarised): from 27 s (20 atoms, 120 k-points) to 41 min (160 atoms, 10 k-points, cell with vacuum) on 16 vCPUs (AMD EPYC), summing to 2.6 h.", "r²SCAN+U single point, 8 runs (spin-polarised, cell with vacuum): from 12 min (100 atoms, 66 k-points) to 53 min (160 atoms, 40 k-points) on 32 vCPUs (AMD EPYC), summing to 3.3 h.", "r²SCAN+U relaxation in a fixed cell, 14 runs (spin-polarised): from 73 s (20 atoms, 120 k-points, 5 steps) to 34 min (100 atoms, 8 k-points, cell with vacuum, 8 steps) on 16 vCPUs (AMD EPYC), summing to 2.2 h.", "r²SCAN+U relaxation in a fixed cell, 6 runs (spin-polarised, cell with vacuum): from 12 min (100 atoms, 28 k-points, 6 steps) to 27 min (160 atoms, 21 k-points, 7 steps) on 32 vCPUs (AMD EPYC), summing to 1.9 h.", "HSE06 single point (20 atoms, 32 k-points, spin-polarised): 78 s on 16 vCPUs (AMD EPYC).", "r²SCAN+U single point with band energies (20 atoms, 32 k-points, bands at 1 k-point, spin-polarised): 28 s on 4 vCPUs (AMD EPYC).", "r²SCAN+U single point with band energies (100 atoms, 60 k-points, bands at 22 k-points, spin-polarised, cell with vacuum): 17 min on 32 vCPUs (AMD EPYC).", "r²SCAN+U single point with band energies (20 atoms, 84 k-points, bands at 1 k-point, spin-polarised): 15 s on 16 vCPUs (AMD EPYC).", "HSE06 single point, unfinished, 2 runs (60 atoms, spin-polarised, cell with vacuum): 8.3 h (8 k-points) and 13 h (12 k-points) on 32 vCPUs (AMD EPYC).", "HSE06 single point (60 atoms, 12 k-points, spin-polarised, cell with vacuum): 13 h on 32 vCPUs (AMD EPYC).", "Together these used 1347 vCPU-hours.", "These runs were for 5 cuts of its faces together."]}}